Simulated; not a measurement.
{"formula": "Sr3Ga3TaSi2O14", "space_group": "P321", "property": "the electronic and static permittivities, Born charges and optical vibrations at Γ", "method": {"name": "the dielectric response, starting from the crystal as relaxed in PBE0", "program": "our DFT code", "run_in": "PBE0", "by_quantity": ["birefringence: PBE0, of the electrons alone, at long wavelengths; in size", "refractive index: PBE0, of the electrons alone, at long wavelengths"], "in_general": "Perturbation theory gives the electronic permittivity and, except in most magnets, the Born charges. Where it can't take the ground state's functional, another stands in. Harmonic vibrations give the ions' part. Against measurements, r²SCAN's electronic permittivity was typically 5% off (HSE06's 2%), at worst 31% high or 66% low, and the top frequency 3%. Across 120 crystals, r²SCAN's static permittivity was typically 4% off below 20, and 21% above. Our DFT code gives the electrons' response and force constants. A repeat uses VASP. Our own scripts take slopes where runs give only forces or Berry phases, impose symmetry and sum rules, find the modes, and apply Gonze and Lee's formulas.", "caveats": ["Our DFT code calculated the response to a field and the vibrations at Γ by perturbation theory in PBE0, for the relaxed crystal. The force constants come from a coarser k-mesh than usual, and are corrected by the change that r²SCAN shows between the two. The field's k-mesh was a little too coarse. So the response is corrected by two thirds of the change that r²SCAN shows from that mesh to a converged one, since HSE06's electronic permittivity changed by about that share in our tests.", "Those differ slightly, which adds to the error of any difference between the runs, and can by itself fail a check."]}, "structure": {"cell": {"a": 8.322, "c": 5.077}, "sites": [["Sr", "3e", 0.4265, 0, 0], ["Ga", "3f", 0.7447, 0, 0.5], ["Ta", "1a", 0, 0, 0], ["Si", "2d", "1/3", "2/3", 0.5359], ["O", "2d", "1/3", "2/3", 0.2221], ["O", "6g", 0.0954, 0.2209, 0.2308], ["O", "6g", 0.1661, 0.6907, 0.6684]], "relaxed_in": "PBE0", "starting_structure": "a measured one from the Crystallography Open Database"}, "values": {"electronic_permittivity": 3.09, "static_permittivity": 13.4, "refractive_index": 1.758, "birefringence": 0.049, "lowest_optical_vibration_at_Γ_in_cm⁻¹": 61, "highest_vibration_at_Γ_without_the_longitudinal_shift_in_cm⁻¹": 1007, "highest_vibration_at_Γ_with_the_longitudinal_shift_in_cm⁻¹": 1045}, "notes_on_the_results": {"notes": ["Our DFT code calculated the response to a field and the vibrations at Γ by perturbation theory in PBE0, for the relaxed crystal. The force constants come from a coarser k-mesh than usual, and are corrected by the change that r²SCAN shows between the two. The field's k-mesh was a little too coarse. So the response is corrected by two thirds of the change that r²SCAN shows from that mesh to a converged one, since HSE06's electronic permittivity changed by about that share in our tests. Uncorrected, its mean is 3.07.", "Electronic permittivity ε∞, with the ions held: 3.03 in the plane of a and b and 3.20 along c, with a mean of 3.09. Well below the gap and above the vibrations, the mean gives a refractive index of 1.758, and the birefringence is 0.049, with the higher index for a field along c.", "Born charges in e, as means over directions, with their range over an element's sites: Sr +2.52, Ga +2.98, Ta +5.94, Si +3.11, O −2.21 to −1.83.", "Static permittivity, with the ions free and the cell held: 11.7 in the plane of a and b and 16.6 along c, with a mean of 13.4. Of the 10.3 that the ions add to the mean, 2.01 comes from the vibration at 181 cm⁻¹ (kinetic energy 56% O, 22% Ga and 16% Sr), 1.91 from that at 61 cm⁻¹ (70% O and 20% Sr) and 0.82 from that at 91 cm⁻¹ (81% Sr and 12% Ta). The polar vibrations' mean frequency, weighted by what each adds and taken over inverse squares, is 111 cm⁻¹.", "Optical vibrations at Γ, without the longitudinal shift, run from 61 to 1007 cm⁻¹, and number 66. The lowest one's kinetic energy is 70% O and 20% Sr, and the highest one's 57% O and 43% Si. With the field that a long polar wave brings, the highest frequency in any direction is 1045 cm⁻¹."]}, "run_times": {"this_calculation": ["Our DFT code, PBE0 DFPT Γ-point phonons with their ground state (23 atoms, 16 k-points): 20 min on 16 vCPUs (AMD EPYC).", "Our DFT code, r²SCAN DFPT Γ-point phonons with their ground state, 2 runs (23 atoms): 25 s (16 k-points) and 36 s (36 k-points) on 16 vCPUs (AMD EPYC).", "Our DFT code, PBE0 single point (23 atoms, 9 k-points): 25 s on 16 vCPUs (Intel Xeon).", "Our DFT code, PBE0 DFPT permittivity and Born charges with their ground state (23 atoms, 9 k-points): 2.0 min on 16 vCPUs (AMD EPYC).", "Our DFT code, r²SCAN DFPT permittivity and Born charges with their ground state (23 atoms, 9 k-points): 58 s on 4 vCPUs (AMD EPYC).", "Our DFT code, r²SCAN DFPT permittivity and Born charges with their ground state (23 atoms, 36 k-points, 36-point k-mesh for the density and further k-points of its own for the field's response): 17 s on 16 vCPUs (AMD EPYC).", "Together these used 6.4 vCPU-hours."]}}